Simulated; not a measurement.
{"formula": "Ra2Cu2US5", "space_group": "C2/m", "property": "altermagnetism and spin splitting", "method": {"name": "r²SCAN", "program": "dft", "known_error": "Its classing of a given order agreed with a second analysis for all 137 antiferromagnets in our tests, so it is as sure as the calculated order and structure."}, "notes": ["These values belong to the calculated collinear order, which may well not be the real one, and another order would have others.", "The values leave out spin–orbit coupling.", "The remaining notes are on the crystal's structure and ground state.", "Nearly all the compounds of Ra from which the hull is built are copies of like elements' compounds, so a missing competing phase is likelier than usual.", "A partly filled 5f shell has several states in r²SCAN, and a calculation can end in one that is up to 0.1 eV per atom above the lowest, with another gap and another ranking of the magnetic orders.", "The moments on uranium are the spins alone, without the orbital moment, which opposes the spin and is usually as large or larger. The real moments on uranium, and their order, may be quite different, or they may vanish.", "r²SCAN puts the filled 5f levels of uranium too high and the empty ones too low, so the real gap may be much wider than r²SCAN's.", "r²SCAN can choose the wrong magnetic order, or give one to a crystal that really has none."], "structure": {"cell": {"a": 13.974, "b": 4.131, "c": 9.428, "beta": 115.67}, "sites": [["Ra", "4i", 0.1783, 0, 0.6995], ["Cu", "4i", 0.4508, 0, 0.7043], ["U", "2a", 0, 0, 0], ["S", "2d", 0, 0.5, 0.5], ["S", "4i", 0.1376, 0, 0.3047], ["S", "4i", 0.3917, 0, 0.0639]], "relaxed_in": "r²SCAN", "starting_structure": "a guess, made by putting other elements into another crystal's structure, with its cell estimated from like compounds, by learned potentials and a fit to DFT's volumes"}, "values": {"is_altermagnet": false, "largest_spin_moment_within_a_sphere_μB": 1.94}, "ground_state": {"method": "r²SCAN", "program": "dft", "energy_above_hull_meV_per_atom": 0, "magnetic_order": "antiferromagnetic", "kind_of_order_is_decided_in_this_method": false}, "notes_on_the_results": {"notes": ["In the calculated order, spins are parallel out to 8.26 Å, and opposed in all of the U–U pairs at 9.21 Å and in none at 9.34 Å. The real crystal's pattern can be another.", "It isn't an altermagnet, since a translation takes one spin's atoms to the other's, which makes the two spins' bands the same at every k-point. None of the orders that were searched is one."]}}